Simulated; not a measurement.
{"formula": "Cu2ZnF8", "space_group": "P4/mcc", "property": "band gap", "method": {"name": "HSE06, without phonons or spin–orbit coupling, but for the values that name the coupling", "program": "dft", "known_error": "In our one test on a compound with trivalent Cu, Ag or Au, the mixed-valent AgO, HSE06's gap was a few tenths of an eV narrower than the measured one, though it often overstates other metals' gaps between d levels."}, "notes": ["If this gap lies between the filled and the empty d levels of Cu, HSE06 may overstate it, since in pyrite it sets such levels over 1 eV farther apart than GW does (Zhang and Jiang, 2021, Front. Chem. 9, 747972)."], "values": {"band_gap_eV": 3.5, "gap_type": "indirect", "valence_top_at": "Γ", "conduction_bottom_at": "M", "least_direct_gap_eV": 3.57, "least_direct_gap_at": "Γ", "band_gap_with_spin_orbit_eV": 3.5}, "structure": {"cell": {"a": 5.22, "c": 9.495}, "sites": [["Zn", "2a", 0, 0, 0.25], ["Cu", "4e", 0, 0.5, 0], ["F", "16n", 0.1532, 0.3113, 0.1286]], "relaxed_in": "r²SCAN", "starting_structure": "a guess, made by putting other elements into a known structure and scaling its cell"}, "ground_state": {"method": "r²SCAN", "program": "dft", "energy_above_hull_meV_per_atom": 125, "band_gap_eV": 1.45, "magnetic_order": "none"}, "notes_on_the_results": {"notes": ["Spin–orbit coupling doesn't change the gap in r²SCAN on this structure, and so is taken not to change HSE06's.", "In hindsight, the test on AgO probably shows no error of HSE06's.", "The remaining notes are on the crystal's structure and ground state.", "Another structure of this formula, one built by analogy with a form of ZnAu₂F₈, in space group P2_1/c, lies 31 meV per atom below the crystal."]}, "run_times": {"this_property": ["HSE06 single point with band energies (22 atoms, 75 k-points, bands at 5 k-points): 36 s on 16 vCPUs (AMD EPYC).", "r²SCAN+SOC single point with band energies (22 atoms, 36 k-points, with a search for the band edges over many further k-points): 11 s on 16 vCPUs (AMD EPYC).", "Together these used 13 vCPU-minutes.", "Of these, the runs added for a study of the band edges with spin–orbit coupling (methods run: r²SCAN+SOC) used 2.9 vCPU-minutes.", "A calculation may also rest on runs that weren't added for it."]}}